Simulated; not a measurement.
{"property": "migration barrier, by several methods", "host": "Al2O3", "host_structure": "θ-phase", "defect": "interstitial C", "charge": -2, "unpaired_electrons": 0, "definition": "The highest point of the lowest path that was found on which the guest can travel without end in at least one direction, counted from the defect's lowest form (a form is a relaxed local minimum), at a fixed charge and spin. As for diffusion in equilibrium, the path needn't pass through that form, though a guest that starts there has to get out of it first. The guest may take a host atom's site while that atom stays beside it (within 3.3 Å for the lowest form, unless the path has a lower one, and about 4.7 Å on the way, or 0.3 Å more in the larger cell). It leaves out the energy to form the defect, and any trapping at others. That path is r²SCAN's, for travel along [0 1 0]. A rough first look in r²SCAN tried the charges +4, +2, 0 and −2. This one was taken as the lowest of those over part of the gap. It needn't be the stable one at a given Fermi level.", "in_every_method": "The structures are r²SCAN's, in fixed supercells on the host's r²SCAN lattice, and the other methods' values are at those. A method shares the doubts of those that it builds on. There is no zero-point, thermal or spin–orbit term, and the two functionals have no added dispersion term. The values are for supercells with no spin polarisation, and a state with opposite moments on two parts of the defect can be lower. A charged cell has a uniform background, and no correction, which would nearly cancel in a barrier.", "check_against_measurements": "The only measured barriers of interstitials in oxides were of H, Li and He in TiO₂, SnO₂ and In₂O₃. The methods agreed far better with each other than with those. The search can miss a lower form or path, which no later method would mend, and a measured barrier can include trapping or be along a harder direction.", "methods": [{"method": "r²SCAN", "program": "dft", "how": "Plane-wave PAW DFT, on the host's r²SCAN lattice, with the supercell fixed and all atoms free. Forms were relaxed from many starts and joined by climbing-image elastic bands, in r²SCAN at 420 eV, in 100 sites with one mean-value k-point. The search then went on from its low forms and hops in 240 sites with the Γ point. In all it took 170 relaxations and 124 bands in r²SCAN. r²SCAN's barrier is from single points on the deciding structures, at 520 eV with one mean-value k-point. Those runs were made earlier, and aren't among the times below.", "known_error": "It missed 5 measured barriers in oxides by 0.42 eV on average (at worst 1.16 too low).", "barrier_eV": 1.29}, {"method": "HSE06", "program": "dft", "how": "r²SCAN's value, plus the change from r²SCAN to HSE06 in self-consistent single points, in 100 sites at 520 eV with one mean-value k-point.", "known_error": "It missed 5 measured barriers in oxides by 0.44 eV on average (at worst 1.17 too low).", "barrier_eV": 1.46}, {"method": "RPA+ on r²SCAN's orbitals", "program": "dft", "how": "r²SCAN's value, plus the change from r²SCAN to exact exchange with random-phase correlation and a local short-range correction, evaluated once on r²SCAN's orbitals. That is for the whole cell of 100 sites at 500 eV, without the cores' correlation, at the one k-point (½, ½, 0).", "known_error": "It missed 5 measured barriers in oxides by 0.47 eV on average (at worst 1.16 too low). Another k-point moved its change by up to 0.24 eV in a test with a small gap, and by 0.03 or less in four others.", "barrier_eV": 1.25, "each_run_with_its_scf": ["10.5 minutes on 32 vCPUs, with 18 GiB", "13.3 minutes on 32 vCPUs, with 18 GiB"]}, {"method": "RPA+ on HSE06's orbitals", "program": "dft", "how": "HSE06's value, plus the change from HSE06 to exact exchange with random-phase correlation and a local short-range correction, evaluated once on HSE06's orbitals. That is for the whole cell of 100 sites at 500 eV, without the cores' correlation, at the one k-point (½, ½, 0).", "known_error": "It missed 5 measured barriers in oxides by 0.47 eV on average (at worst 1.16 too low). Other k-points moved its change by up to 0.05 eV in five hops in Si and Ge.", "barrier_eV": 1.26, "each_run_with_its_scf": ["10.9 minutes on 32 vCPUs, with 27 GiB", "10.7 minutes on 32 vCPUs, with 28 GiB"]}, {"method": "CCSD(T) embedded in RPA+", "program": "dft", "how": "The value in RPA+ on HSE06's orbitals, plus the change when coupled cluster with singles, doubles and perturbative triples replaces it for 22 electrons on and around 1 C, 2 O and 6 Al, in the same cell and at the same k-point. It keeps about 8 to 11 virtual natural orbitals for each occupied one, with an MP2 correction for more. The rest of the crystal stays in RPA+.", "known_error": "It missed 5 measured barriers in oxides by 0.46 eV on average (at worst 1.13 too low). A larger region or more virtual orbitals moved it by up to 0.03 eV in five simple closed-shell hops.", "barrier_eV": 1.28, "each_run_with_its_scf_and_rpa": ["21.1 minutes on 32 vCPUs, with 27 GiB", "29.1 minutes on 32 vCPUs, with 28 GiB"]}], "warnings_in_those_runs": {"correlation_precision": "With these settings, the correlated method runs partly below double precision."}, "structures": {"about": "r²SCAN's places in the smaller cell, in Å, of the atoms near the change, at the minimum and then at the saddle, where like atoms are paired by nearness. The saddle needn't lie beside the minimum, so the arrows needn't show a single hop, and an atom's periodic image may be nearer to the guest than the place that is shown. A star marks CCSD(T)'s region.", "unit_cell_ang": [[11.807, 0.0, 0.0], [0.0, 2.909, 0.0], [-1.365, 0.0, 5.451]], "supercell_ang": [[4.539, -7.273, 5.451], [-4.539, -7.273, -5.451], [2.729, 0.0, -10.903]], "atoms": ["C* 0.00 0.00 0.00 → 1.04 -0.72 -0.59", "O* 1.46 0.00 0.07 → -0.56 0.15 0.13", "Al* -0.47 1.48 1.17 → -0.53 1.52 1.24", "Al* 2.54 1.35 0.49 → 2.55 1.37 0.47", "Al* 2.54 -1.35 0.49 → 2.50 -1.39 0.50", "Al* -0.61 0.00 -1.76 → -0.42 -0.06 -1.68", "Al* -0.47 -1.48 1.17 → -0.35 -1.47 1.01", "O* 2.42 -1.59 -1.29 → 2.64 -1.60 -1.31", "Al* 2.53 0.00 -2.23 → 2.43 0.02 -2.20", "O 2.42 1.60 -1.29 → 2.29 1.61 -1.25", "O 3.68 0.00 0.84 → 3.59 0.00 0.83", "O 1.37 1.55 1.90 → 1.34 1.46 1.79", "O 1.37 -1.55 1.90 → 1.36 -1.50 1.94", "O -2.34 1.47 0.82 → -2.38 1.52 0.92", "O -0.64 0.00 2.63 → -0.62 0.05 2.58", "O -2.34 -1.46 0.82 → -2.29 -1.50 0.85", "Al -3.25 0.00 0.52 → -3.16 0.00 0.54", "O -1.55 1.47 -2.06 → -1.44 1.42 -2.01", "O 0.74 0.00 -2.97 → 0.71 0.04 -3.12", "O -0.14 -2.97 0.02 → -0.21 -3.06 0.07", "Al -0.55 -2.87 -1.68 → -0.48 -2.82 -1.65", "O -0.14 2.97 0.02 → -0.17 2.92 0.03", "O -1.55 -1.47 -2.06 → -1.52 -1.45 -2.01", "Al 1.17 0.00 3.16 → 1.18 -0.01 3.17", "O 0.72 -2.92 -2.96 → 0.74 -2.91 -2.97", "Al -0.55 2.87 -1.68 → -0.55 2.89 -1.69", "Al 2.60 -2.96 -2.38 → 2.60 -2.97 -2.42"]}, "run_times": ["r²SCAN single point, in the DFT code, 2 runs (101 atoms): 8 to 9 s each on 16 vCPUs (AMD EPYC).", "HSE06 single point, in the DFT code, 2 runs (101 atoms): 31 to 35 s each on 16 vCPUs (AMD EPYC).", "RPA+ single point on r²SCAN's orbitals, in the DFT code, 2 runs (101 atoms): 629 to 798 s each on 32 vCPUs (AMD EPYC, Intel Xeon).", "RPA+ single point on HSE06's orbitals, in the DFT code, 2 runs (101 atoms): 646 to 656 s each on 32 vCPUs (AMD EPYC).", "CCSD(T) within RPA+ single point on HSE06's orbitals, in the DFT code, 2 runs (101 atoms): 1,269 to 1,748 s each on 32 vCPUs (AMD EPYC, Intel Xeon)."]}